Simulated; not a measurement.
{"formula": "Hf2MnZn", "space_group": "P4/mmm", "property": "optical response and colour of a metal", "method": {"name": "r²SCAN", "program": "dft", "known_error": "In our tests on 21 metals, its reflectance near 633 nm missed the measured one by 4 percentage points in the median, but by 19 to 28 in copper, TiN and AuAl₂, and in an earlier test by 38 in VN."}, "notes": ["The spectrum is that of independent particles, without local fields or spin–orbit coupling. The free electrons' damping isn't calculated, but taken as 0.1 eV. The transitions between bands are smeared by 0.1 eV, and their lifetimes, which would smooth peaks and dips, are left out.", "A reflectance is a flat surface's at normal incidence, and the colour is that of its mirror reflection in daylight. They and ε are means over polarisations. The film is free-standing and has that mean ε, and the sunlight is AM1.5G. The sphere is far smaller than the wavelength, and a value for a range is a mean over photon energy.", "These are the figures of the magnetic order that is given, and can change much with that order. The plasma energy and colour can be far off if the moments are false.", "The lowest plasmon is taken as the first energy at which ε₁ rises through zero with an ε₂ under 2, or under 5 if that zero is sharp. The strongest peak of energy loss can lie far higher. Over 8 eV ε₁ often grazes zero, so the plasmon can be many eV wide, and another zero could have counted. Its energy hasn't been tested against measurement.", "The remaining notes are on the crystal's structure and ground state.", "r²SCAN can give a metal moments that are too large, or that the real one lacks, and can choose the wrong order."], "caution": "The crystal's structure or ground state is in some doubt; see the notes after the results.", "structure": {"cell": {"a": 4.721, "c": 3.199}, "sites": [["Hf", "2e", 0, 0.5, 0.5], ["Mn", "1a", 0, 0, 0], ["Zn", "1c", 0.5, 0.5, 0]], "relaxed_in": "r²SCAN", "starting_structure": "a calculated one from the Alexandria database"}, "values": {"unscreened_plasma_energy_of_free_electrons_eV": 3.8, "least_unscreened_plasma_energy_over_polarisations_eV": 3.37, "polarisation_of_plasmon_and_onset": "along c", "lowest_plasmon_eV": 15.78, "interband_onset_eV": null, "reflectance_percent": {"450 nm": 47, "550 nm": 50, "633 nm": 53, "650 nm": 54}, "permittivity_at_633_nm": {"ε1": 0.3, "ε2": 20}, "interband_ε2": {"0.5 eV": 63, "0.75 eV": 42, "1 eV": 25, "1.25 eV": 23, "1.5 eV": 22, "2 eV": 19, "3 eV": 15, "5 eV": 9.4}, "colour_CIELAB": {"L*": 76, "a*": 3, "b*": 3, "C*": 4}, "sunlight_absorbed_by_an_opaque_piece_percent": 45, "daylight_through_a_10_nm_film_percent": 27, "width_of_hyperbolic_range_eV": 0.0, "absorption_of_a_small_sphere_in_water_um2_per_um3": {"400 to 700 nm": 15, "700 to 1350 nm": 5.8}, "mean_interband_ε2_from_800_to_2500_nm": 33}, "ground_state": {"method": "r²SCAN", "program": "dft", "energy_above_hull_meV_per_atom": 96, "magnetic_order": "ferromagnetic"}, "notes_on_the_results": {"notes": ["The free electrons' plasma energy is 3.80 eV (3.4 across c and 4.5 along c). The plasmon is given for light polarised along c, where the crystal conducts best. That polarisation's ε₁ first rises through zero at 1.29 eV, but with an ε₂ of 19 that is too damped to count as a plasmon. The lowest zero that is sharp, or has little loss, is the plasmon at 15.78 eV.", "Up to 8 eV, the mean ε₂ of the transitions between bands has a local peak of 63 at 0.5 eV. For light polarised along c, the ε₂ of the transitions between bands is already over 1 at 0.3 eV, the lowest energy that is looked at, so no onset is given. A clear window, in which it stays under 1 just above the plasmon, is looked for only where the plasmon lies under 5 eV.", "At 633 nm, by axis, ε is 0.54 + 21i across c and −0.17 + 18i along c.", "The absorption of a small sphere of it in water has no strong, clear peak between 0.5 and 5 eV, but rises to 55 μm² per μm³ by 5 eV. The sphere's plasmon needs ε₁ near −3.5 and a small ε₂.", "From 2.90 eV to 3.37 eV, ε₁ is negative for one polarisation and positive for another, and that is the widest of several such stretches. But to count as hyperbolic it has to be larger in size than ε₂ in both, and no such range is 0.05 eV wide. Within that stretch it comes nearest at 3.27 eV, where ε is −1.4 + 13i across c and 1.8 + 15i along c.", "The remaining notes are on the crystal's structure and ground state.", "Another structure of this formula, one from OQMD in space group P4/mmm too but with its atoms arranged differently, lies 46 meV per atom below the crystal."]}, "run_times": {"this_property": ["r²SCAN single point with independent-particle optics (4 atoms, 2,800 k-points, 1,400-point k-mesh for the optics, 79 bands, k·p interpolation between the k-points, spin-polarised): 3.1 min on 4 vCPUs (Intel Xeon)."]}}